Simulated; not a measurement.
{"formula": "Pb2ZnF6", "space_group": "P4_2/ncm", "property": "dielectric response", "method": {"name": "r²SCAN perturbation theory, at 0 K", "program": "dft", "known_error": "In our tests of r²SCAN on salts of Pb or Bi, without spin–orbit coupling, no electronic permittivity under 10 was compared with a measurement."}, "notes": ["The indices and the reflectance, at normal incidence, hold well below the gap and above the vibrations, and the polarisability is by Clausius and Mossotti's relation. A single permittivity is a mean over directions, and the single index and the reflectance follow from the mean electronic permittivity. The principal indices are listed lowest first, and the birefringence is their spread.", "Tensors have x along a and y in the plane of a and b, and a Born tensor is that of the atom at its site's listed position, with a row for each direction of the field. An element's sites are numbered in the structure's order.", "The listed frequencies are harmonic, at Γ and transverse, with each degenerate set given once, and a negative one is imaginary. Stability away from Γ wasn't calculated.", "The remaining notes are on the crystal's structure and ground state.", "Without spin–orbit coupling, the gap in r²SCAN of a halide of Tl or Pb is typically about 10% too narrow.", "With spin–orbit coupling a gap in r²SCAN is usually too narrow, so it needn't be nearer the real one than the gap without."], "caution": "The crystal's structure or ground state is in some doubt; see the notes after the results.", "structure": {"origin_choice": 2, "cell": {"a": 5.645, "c": 15.942}, "sites": [["Pb", "8i", 0.0101, 0.0101, 0.1556], ["Zn", "4c", 0, 0, 0.5], ["F", "4a", 0.75, 0.25, 0], ["F", "4b", 0.75, 0.25, 0.75], ["F", "4e", 0.25, 0.25, 0.2579], ["F", "4e", 0.25, 0.25, 0.4662], ["F", "8i", 0.0542, 0.0542, 0.6219]], "relaxed_in": "r²SCAN", "starting_structure": "a calculated one from the Materials Project"}, "values": {"static_permittivity": null, "electronic_permittivity": 3.19, "ionic_permittivity": null, "refractive_index": 1.79, "principal_refractive_indices": [1.758, 1.8, 1.8], "birefringence": 0.042, "reflectance_below_the_gap": 0.08, "electronic_polarisability_Å3_per_formula_unit": 12.8, "static_permittivity_tensor": null, "electronic_permittivity_tensor": [[3.24, 0, 0], [0, 3.24, 0], [0, 0, 3.09]], "born_charges_e": [{"site": "Pb", "mean": 3.22, "tensor": [[3.39, 0.25, -0.09], [0.25, 3.39, -0.09], [-0.1, -0.1, 2.88]]}, {"site": "Zn", "mean": 2.42, "tensor": [[2.33, 0.02, 0.11], [0.02, 2.33, 0.11], [-0.08, -0.08, 2.58]]}, {"site": "F1", "mean": -1.36, "tensor": [[-1.36, -0.29, 0], [-0.29, -1.36, 0], [0, 0, -1.35]]}, {"site": "F2", "mean": -1.58, "tensor": [[-1.59, -0.05, 0], [0.05, -1.59, 0], [0, 0, -1.56]]}, {"site": "F3", "mean": -1.59, "tensor": [[-1.6, 0.18, 0], [0.18, -1.6, 0], [0, 0, -1.58]]}, {"site": "F4", "mean": -1.39, "tensor": [[-1.4, -0.13, 0], [-0.13, -1.4, 0], [0, 0, -1.38]]}, {"site": "F5", "mean": -1.47, "tensor": [[-1.59, 0.15, -0.2], [0.15, -1.59, -0.2], [-0.22, -0.22, -1.23]]}], "infrared_active_frequencies_cm-1": [39, 41, 53, 57, 60, 113, 119, 130, 134, 147, 158, 171, 181, 190, 202, 213, 223, 255, 266, 306, 313, 372, 401, 424, 466], "permittivity_that_each_adds": null, "other_optical_frequencies_cm-1": [-62, 17, 30, 40, 46, 54, 55, 67, 68, 72, 76, 79, 109, 110, 110, 117, 127, 130, 135, 135, 136, 155, 170, 179, 180, 187, 192, 194, 210, 211, 211, 212, 214, 217, 219, 226, 231, 250, 258, 259, 264, 277, 279, 299, 342, 369, 385, 389, 441, 510], "highest_polar_longitudinal_frequency_cm-1": 482}, "ground_state": {"method": "r²SCAN", "program": "dft", "energy_above_hull_meV_per_atom": 0, "magnetic_order": "none"}, "notes_on_the_results": {"notes": ["The static permittivity is too unsure to count as a result. A vibration at Γ is imaginary, at 62i cm⁻¹, so in r²SCAN the crystal would distort, unless zero-point motion or heat holds it. The ions' response holds only at a minimum. Moving the atoms along the vibration at 62i cm⁻¹ would lower the space group to P2_1/c or C2/m, or further, depending on how its components are combined. As calculated, the static permittivity would be 46.6 in the plane of a and b and 77.5 along c, with a mean of 56.9.", "The lowest optical vibration's kinetic energy is 97% F, and the highest one's 100% F.", "By site, the lowest vibration's kinetic energy is 57% F1 and 40% F4.", "The structure's symmetry forbids piezoelectricity.", "The remaining notes are on the crystal's structure and ground state.", "The ground state's band edges weren't searched for again with spin–orbit coupling, so its gap with that may be too wide."]}, "run_times": {"this_property": ["r²SCAN DFPT Γ-point phonons, permittivity and Born charges with their ground state (36 atoms, 16 k-points, further k-points of its own for the field's response): 1.9 min on 16 vCPUs (Intel Xeon)."]}}